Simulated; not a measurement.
{"formula": "CrNi8Ir2", "space_group": "C2/m", "property": "Mössbauer parameters", "of": {"nucleus": "193Ir"}, "method": {"name": "r²SCAN", "program": "dft", "known_error": "These runs use the DFT code's usual PAW data, as the ground state did."}, "notes": ["The hyperfine field rests on the calculated magnetic order, leaves out its orbital and dipolar parts, which can be as large, and isn't given as a value. It has hardly been tested at this nucleus, and may be several times off.", "Spin–orbit coupling is left out, which can move the gradients at and beside Ir. In our tests it moved some heavy elements' by next to nothing, and Bi's in Bi₂Se₃ by over half.", "The gradients are those of the magnetic state, whose order, uneven filling of the orbitals or slight distortion can give a site a gradient or an asymmetry that the structure's symmetry forbids.", "The remaining notes are on the crystal's structure and ground state.", "r²SCAN puts the magnetic metals Cr, Fe and Co too low in energy beside many of their compounds, so one that has been made can seem unstable, most of all where that element is among its competing phases.", "r²SCAN can give a metal moments that are too large, or that the real one lacks, and can choose the wrong order."], "values": {"sites": {"Ir": {"isomer_shift_mm_per_s": 0.87, "quadrupole_splitting_mm_per_s": -0.26, "Vzz_1e21_V_per_m2": -1.64, "asymmetry": 0.26, "Vzz_axis": "at 41° to its shortest bond (to Ni)", "contact_hyperfine_field_T": null}}}, "structure": {"cell": {"a": 12.832, "b": 3.594, "c": 5.686, "beta": 105.85}, "sites": [["Cr", "2a", 0, 0, 0], ["Ni", "4i", 0.0876, 0, 0.4526], ["Ni", "4i", 0.1805, 0, 0.9132], ["Ni", "4i", 0.3665, 0, 0.8193], ["Ni", "4i", 0.4547, 0, 0.2721], ["Ir", "4i", 0.2748, 0, 0.3595]], "relaxed_in": "r²SCAN", "starting_structure": "a calculated one from the Alexandria database"}, "ground_state": {"method": "r²SCAN", "program": "dft", "energy_above_hull_meV_per_atom": 94, "magnetic_order": "ferrimagnetic"}, "notes_on_the_results": {"notes": ["The parameters are for atoms at rest. Velocities are for the γ ray of 73 keV. The splitting has the sign of eQVzz, for the ground level's tabulated quadrupole moment Q of +751 mb (Stone, IAEA, INDC(NDS)-0833, 2021).", "At Ir the calculation gives a contact hyperfine field of −46.4 T, counted as positive along the crystal's net spin moment.", "By Löwdin's projections in the DFT code, Ir's d orbitals hold 8.02 electrons, and dxy + dx²−y² − (dxz + dyz)/2 − dz² is +0.06, with z along the axis of Vzz. These counts move charge from anions to cations, so they compare only between sites with like neighbours, and to about 0.03 electron. A positive imbalance makes Vzz more positive, but uneven p orbitals, which aren't counted, often outweigh it.", "The isomer shift is against Ir metal, from the density at the nucleus by a straight line that is fitted to the measured shifts of 7 sites. So few sites make the known error itself unsure, and five of them are complex ions, which we calculated in salts of our own choice."]}, "run_times": {"this_property": ["r²SCAN single point with electric field gradients (11 atoms, 1,617 k-points, spin-polarised): 5.0 min on 16 vCPUs (Intel Xeon).", "r²SCAN single point with electric field gradients on a coarser k-mesh as a check (11 atoms, 800 k-points, spin-polarised): 48 s on 16 vCPUs (Intel Xeon).", "r²SCAN single point (11 atoms, 800 k-points, spin-polarised): 1.9 min on 16 vCPUs (AMD EPYC).", "Together these used 2.1 vCPU-hours."]}}